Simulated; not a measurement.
{"formula": "BaAu3Ge", "space_group": "P4/nmm", "property": "Mössbauer parameters", "of": {"nucleus": "197Au"}, "method": {"name": "r²SCAN", "program": "dft", "known_error": "Those of linear gold(I) were 11 to 38% too small, and those of square-planar gold(III) up to 1.9 mm/s off, most of all where the measured one is near zero."}, "notes": ["Spin–orbit coupling is left out, which can move the gradients at and beside Au. In our tests it moved some heavy elements' by next to nothing, and Bi's in Bi₂Se₃ by over half.", "The line was fitted to shifts from −1.47 to +2.45 mm/s, so one outside that range may be further off."], "structure": {"origin_choice": 2, "cell": {"a": 6.538, "c": 5.498}, "sites": [["Ba", "2a", 0.75, 0.25, 0], ["Au", "2c", 0.25, 0.25, 0.1764], ["Au", "4e", 0, 0, 0.5], ["Ge", "2c", 0.25, 0.25, 0.7145]], "relaxed_in": "r²SCAN", "starting_structure": "a calculated one from the Materials Cloud three-dimensional crystals database, as copied in the data set Massive Atomic Diversity"}, "values": {"sites": {"Au1": {"isomer_shift_mm_per_s": null, "quadrupole_splitting_mm_per_s": -2.17, "Vzz_1e21_V_per_m2": -20.5, "asymmetry": 0, "Vzz_axis": "along c (towards a neighbouring Ge)"}, "Au2": {"isomer_shift_mm_per_s": null, "quadrupole_splitting_mm_per_s": -2.8, "Vzz_1e21_V_per_m2": -25.8, "asymmetry": 0.35, "Vzz_axis": "towards a neighbouring Ge"}}}, "ground_state": {"method": "r²SCAN", "program": "dft", "energy_above_hull_meV_per_atom": 0, "magnetic_order": "none"}, "notes_on_the_results": {"notes": ["The parameters are for atoms at rest. Velocities are for the γ ray of 77.3 keV. The splitting has the sign of eQVzz, for the ground level's tabulated quadrupole moment Q of +547 mb (Stone, IAEA, INDC(NDS)-0833, 2021). A site's number counts its element's sites in the structure's order.", "At Au1 the isomer shift comes out as +4.14 mm/s.", "At Au2 the isomer shift comes out as +3.10 mm/s.", "By Löwdin's projections in the DFT code, Au1's d orbitals hold 9.68 electrons, and dxy + dx²−y² − (dxz + dyz)/2 − dz² is +0.06, with z along the axis of Vzz; Au2's d orbitals hold 9.69 electrons, and dxy + dx²−y² − (dxz + dyz)/2 − dz² is +0.11, with z along the axis of Vzz. These counts move charge from anions to cations, so they compare only between sites with like neighbours, and to about 0.03 electron. A positive imbalance makes Vzz more positive, but uneven p orbitals, which aren't counted, often outweigh it.", "The isomer shift is against a source in Pt, from the density at the nucleus by a straight line that is fitted to the measured shifts of 12 sites. It misses those by nearly a fifth of their range, so the shift isn't given as a value."]}, "run_times": {"this_property": ["r²SCAN single point with electric field gradients (10 atoms, 1,620 k-points): 2.1 min on 4 vCPUs (Intel Xeon).", "r²SCAN single point with electric field gradients on a coarser k-mesh as a check (10 atoms, 784 k-points): 55 s on 4 vCPUs (Intel Xeon).", "r²SCAN single point (10 atoms, 384 k-points): 35 s on 4 vCPUs (AMD EPYC).", "Together these used 15 vCPU-minutes."]}}